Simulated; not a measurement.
{"material": "GaSe on MoSSe", "family": "stacked monolayers of unlike semiconductors", "design": {"first": "MoSSe", "second": "GaSe"}, "what": "The band offsets of one monolayer on another. The barrier for an electron is the second sheet's conduction edge less the first's, and for a hole the first's valence edge less the second's. Where a sheet's two faces are of different elements, the one named last faces the other sheet. A polar sheet's free structure may be given either way up. No sheet's stability was tested. Structures are Cartesian, in Å.", "method": "Each free sheet is relaxed in r²SCAN+rVV10 within its structure type, after a rough relaxation in PBEsol. Its band edges against the vacuum are HSE06's, with r²SCAN's shift by spin–orbit coupling. A slightly strained common cell, relaxed in r²SCAN+rVV10, adds the dipole that joining makes. It stands for a twisted or incommensurate stack, on which the spacing and binding depend. The sheets' mixing of states and screening of each other are left out, as are excitons, and an alloy is one ordered cell. All is in VASP, without spin polarisation.", "check_against_measurements": {"summary": "No barrier for electrons was scored against a measurement in this family. Five between dichalcogenides of Mo, W or Pt were missed by 0.07 eV on average (Baranowski 2017, Li 2021, Catanzaro 2023, Zhao 2024, Zhang 2025). The one that was found for another sheet, from MoS₂ into BN, is converted from two measurements for holes that disagree (Xing 2020, Huberich 2026), and the calculation is 1.3 eV under their mean. The barrier for holes failed its check, mostly through doubtful measurements that it missed by up to 2.8 eV, as from WSe₂ into SnS₂ (Zribi 2019). It was 0.4 to 0.5 eV too small into BN from three dichalcogenides (Ulstrup 2019, Sushko 2020, Magorrian 2022), and 0.4 too large from MoSe₂ into PbI₂ (Xiao 2020). From WS₂ into GaS it is 0.97 eV, against 0.58 for stoichiometric GaS and 0.92 for a sulphur-poor film (Lu 2021). The least change below is a guess from those misses. No binding energy was checked.", "properties": {"barrier for electrons": {"bar": "unchecked", "least_change_taken_as_resolved": "0.6 eV"}}, "failed": {"barrier for holes": "an error in a change of 1.12 eV, against a bar of 0.35 and 1.07 for predicting no change, mostly through three doubtful measurements among nine"}}, "caution": "Some of these results are doubtful; see the notes after them.", "first": {"name": "MoSSe", "formula": "MoSeS", "structure_type": "trigonal prisms, like MoS₂", "edges_against_the_facing_vacuum_eV": {"r2SCAN": {"valence": -5.475, "conduction": -3.816}, "HSE06": {"valence": -5.696, "conduction": -3.662}, "HSE06_with_spin_orbit_shift": {"valence": -5.606, "conduction": -3.668}}, "edges_in_this_cell's_zone": ["K", "K"], "gap_eV": 1.938, "least_direct_gap_eV": 1.938, "vacuum_rise_from_far_to_facing_side_eV": -0.748, "before_relaxing": {"symbols": ["S", "Mo", "Se"], "cell": [[3.1571, 0.0, 0.0], [-1.57855, 2.734129, 0.0], [0.0, 0.0, 17.374148]], "positions": [[-0.0, 1.822753, 7.0], [0.0, 0.0, 8.576602], [-0.0, 1.822753, 10.374148]]}, "relaxed": {"symbols": ["S", "Mo", "Se"], "cell": [[3.239897, 0.0, 0.0], [-1.619949, 2.805833, 0.0], [0.0, 0.0, 17.215508]], "positions": [[-0.0, 1.870555, 7.0], [-0.0, 0.0, 8.522285], [-0.0, 1.870555, 10.215508]]}}, "second": {"name": "GaSe", "formula": "GaSe", "structure_type": "like GaSe, with pairs of bonded cations", "edges_against_the_facing_vacuum_eV": {"r2SCAN": {"valence": -6.069, "conduction": -3.491}, "HSE06": {"valence": -6.356, "conduction": -3.353}, "HSE06_with_spin_orbit_shift": {"valence": -6.333, "conduction": -3.35}}, "edges_in_this_cell's_zone": ["0.28 Å⁻¹ from Γ", "Γ"], "gap_eV": 2.983, "least_direct_gap_eV": 3.05, "vacuum_rise_from_far_to_facing_side_eV": 0.0, "before_relaxing": {"symbols": ["Se", "Ga", "Ga", "Se"], "cell": [[3.7268, 0.0, 0.0], [-1.8634, 3.227503, 0.0], [0.0, 0.0, 18.655148]], "positions": [[0.0, 2.151669, 7.0], [0.0, 0.0, 8.107574], [0.0, 0.0, 10.547574], [0.0, 2.151669, 11.655148]]}, "relaxed": {"symbols": ["Se", "Ga", "Ga", "Se"], "cell": [[3.751026, 0.0, 0.0], [-1.875513, 3.248484, 0.0], [0.0, 0.0, 18.760122]], "positions": [[-0.0, 2.165656, 7.0], [-0.0, 0.0, 8.164081], [-0.0, 0.0, 10.596041], [-0.0, 2.165656, 11.760122]]}}, "alignment": "type I, with both carriers lowest in MoSSe", "barriers_from_first_into_second_eV": {"electron": 0.29, "hole": 0.755}, "stack": {"principal_strains": [[0.0013, 0.0013], [-0.0013, -0.0013]], "spacing_A": 3.576, "rigid_binding_meV_per_A2": 14.53, "rise_of_second_sheet_by_the_dipole_eV": -0.028, "before_relaxing": {"symbols": ["S", "Mo", "Se", "S", "Mo", "Se", "S", "Mo", "Se", "S", "Mo", "Se", "Se", "Ga", "Ga", "Se", "Se", "Ga", "Ga", "Se", "Se", "Ga", "Ga", "Se"], "cell": [[6.488387, 0.0, 0.0], [-3.244194, 5.619108, 0.0], [0.0, 0.0, 25.25163]], "positions": [[0.0, 1.873036, 7.0], [0.0, 0.0, 8.522285], [0.0, 1.873036, 10.215508], [-1.622097, 4.682589, 7.0], [-1.622097, 2.809554, 8.522285], [-1.622097, 4.682589, 10.215508], [3.244193, 1.873036, 7.0], [3.244193, 0.0, 8.522285], [3.244193, 1.873036, 10.215508], [1.622097, 4.682589, 7.0], [1.622096, 2.809554, 8.522285], [1.622097, 4.682589, 10.215508], [2.472796, 0.17, 18.25163], [3.554193, 2.043036, 17.087549], [3.554193, 2.043036, 14.655589], [2.472796, 0.17, 13.491508], [-0.771398, 2.043036, 18.25163], [0.31, 3.916072, 17.087549], [0.31, 3.916072, 14.655589], [-0.771398, 2.043036, 13.491508], [2.472795, 3.916072, 18.25163], [0.31, 0.17, 17.087549], [0.31, 0.17, 14.655589], [2.472795, 3.916072, 13.491508]]}, "relaxed": {"symbols": ["S", "Mo", "Se", "S", "Mo", "Se", "S", "Mo", "Se", "S", "Mo", "Se", "Se", "Ga", "Ga", "Se", "Se", "Ga", "Ga", "Se", "Se", "Ga", "Ga", "Se"], "cell": [[6.488387, 0.0, 0.0], [-3.244194, 5.619108, 0.0], [0.0, 0.0, 25.552743]], "positions": [[-5.5e-05, 1.872795, 7.0], [-0.000395, -0.000651, 8.522068], [0.003121, 1.872345, 10.211721], [-1.622554, 4.682211, 7.000464], [-1.622158, 2.808937, 8.522694], [-1.623456, 4.680215, 10.216868], [3.243957, 1.872921, 7.000625], [3.242888, 0.000181, 8.522963], [3.244633, 1.873203, 10.218965], [1.621547, 4.682619, 7.000289], [1.622579, 2.809912, 8.522269], [1.618769, 4.68477, 10.214942], [2.473021, 0.169814, 18.552743], [3.553672, 2.04255, 17.387897], [3.554808, 2.04374, 14.959407], [2.475151, 0.171905, 13.789431], [-0.77091, 2.043108, 18.552545], [0.309759, 3.915694, 17.388614], [0.31056, 3.917014, 14.957715], [-0.774591, 2.044318, 13.793533], [2.473071, 3.916335, 18.552693], [0.30969, 0.169588, 17.388668], [0.310866, 0.170393, 14.957403], [2.475376, 3.914123, 13.790857]]}}, "notes_on_the_results": {"warnings": ["One barrier is too near zero for this method to settle the type of alignment."]}, "run_times": ["r²SCAN+rVV10 relaxation of a free sheet in VASP, on 10×10 k-points (3 atoms): 259 s on 16 vCPUs (AMD EPYC).", "r²SCAN and HSE06 bands of a free sheet in VASP, on 18×18 k-points (3 atoms): 279 s on 16 vCPUs (Intel Xeon).", "r²SCAN bands of a free sheet with spin–orbit coupling in VASP, on 36×36 k-points (3 atoms): 435 s on 16 vCPUs (Intel Xeon).", "r²SCAN+rVV10 relaxation of a free sheet in VASP, on 9×9 k-points (4 atoms): 320 s on 16 vCPUs (AMD EPYC).", "r²SCAN and HSE06 bands of a free sheet in VASP, on 12×12 k-points (4 atoms): 232 s on 16 vCPUs (AMD EPYC).", "r²SCAN bands of a free sheet with spin–orbit coupling in VASP, on 24×24 k-points (4 atoms): 278 s on 16 vCPUs (AMD EPYC).", "r²SCAN+rVV10 search for the stack's spacing in VASP, on 4×4 k-points (24 atoms): 1,084 s on 16 vCPUs (Intel Xeon).", "r²SCAN+rVV10 relaxation of the stack in VASP, on 4×4 k-points (24 atoms): 572 s on 16 vCPUs (AMD EPYC).", "r²SCAN+rVV10 energy and dipole of the stack in VASP, on 4×4 k-points (24 atoms): 328 s on 16 vCPUs (AMD EPYC).", "r²SCAN+rVV10 energy and dipole of the stack's lower sheet in VASP, on 4×4 k-points (12 atoms): 250 s on 16 vCPUs (AMD EPYC).", "r²SCAN+rVV10 energy and dipole of the stack's upper sheet in VASP, on 4×4 k-points (12 atoms): 214 s on 16 vCPUs (AMD EPYC)."]}